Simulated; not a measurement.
{"formula": "NaBi2RhO6", "space_group": "R3", "property": "orbital make-up of the electronic states", "method": {"name": "r²SCAN, with Löwdin's projections of the states", "program": "our DFT code", "known_error": "In our tests on 61 crystals, our DFT code and VASP agreed within 0.05 eV on a centre and 1 point on a share nine times in ten, but another choice of orbitals often changes a share by 10 to 60% of itself, and typically moves a centre by 0.1 eV, or by 0.3 for an early metal's d and 0.7 for a metal's p."}, "notes": ["Our DFT code projects the states on free atoms' orbitals, made orthogonal by Löwdin's method, and our own script averages over energy, so counts and shares are approximate.", "A shell's centre is the mean energy of the middle 80% of its filled states, over all its element's atoms, and its marks are the means around their 10% and 90% points. Its count includes its share of the bonds, so a formally empty shell has one too.", "What a shell has below the lowest energy that is counted, as in the 2s bands of N, O and F, is left out, so its count can be short.", "Energies are from the valence-band top, and states are counted down to −12 eV, or −17 for Bi 6s. A shell may have gaps between its marks, so its centre is a mean and needn't be a level. Weight in a distant band can pull a mark far out, and the centre too.", "The shares of the highest filled and the lowest empty state are means over any states that are degenerate with them. Those within 0.3 eV can differ, since a flatter band nearby can outweigh that state.", "The rest of the states lies in shells that aren't named, such as most elements' outer s, or in no orbital, as between the atoms. Most metals' empty p shells aren't projected on, so their neighbours' counts and shares take in part of that weight.", "These states are calculated without spin–orbit coupling, which would split Bi 6p."], "caution": "The crystal's structure or ground state is in some doubt; see the notes after the results.", "structure": {"cell": {"a": 5.567, "c": 15.211}, "sites": [["Na", "3a", 0, 0, 0], ["Bi", "3a", 0, 0, 0.2101], ["Bi", "3a", 0, 0, 0.7275], ["Rh", "3a", 0, 0, 0.5228], ["O", "9b", 0.0467, 0.3362, 0.1198], ["O", "9b", 0.0515, 0.6717, 0.2696]], "relaxed_in": "r²SCAN", "starting_structure": "a calculated one from the Alexandria database"}, "values": {"filled_shells": {"Bi 6s": {"electrons_per_atom": 1.6, "centre_eV": -9.2, "lower_mark_eV": -11.0, "upper_mark_eV": -1.7}, "Bi 6p": {"electrons_per_atom": 1.2, "centre_eV": -4.86, "lower_mark_eV": -6.3, "upper_mark_eV": -2.0}, "Rh 4d": {"electrons_per_atom": 7.1, "centre_eV": -2.9, "lower_mark_eV": -6.0, "upper_mark_eV": -0.4}, "O 2p": {"electrons_per_atom": 4.9, "centre_eV": -3.67, "lower_mark_eV": -6.3, "upper_mark_eV": -1.5}}, "shares_within_0.3_eV_of_the_valence_band_top_percent": {"O 2p": 48, "Rh 4d": 41, "Bi 6s": 6, "Bi 6p": 2, "the rest": 2}, "shares_within_0.3_eV_of_the_conduction_band_bottom_percent": {"O 2p": 53, "Rh 4d": 21, "Bi 6s": 16, "Bi 6p": 6, "the rest": 4}, "shares_of_the_highest_filled_state_percent": {"O 2p": 49, "Rh 4d": 41, "Bi 6s": 6, "Bi 6p": 1, "the rest": 2}, "shares_of_the_lowest_empty_state_percent": {"O 2p": 53, "Rh 4d": 22, "Bi 6s": 15, "Bi 6p": 7, "the rest": 5}}, "ground_state": {"method": "r²SCAN", "program": "our DFT code", "energy_above_hull_meV_per_atom": 29, "magnetic_order": "none"}, "notes_on_the_results": {"notes": ["The remaining notes are on the crystal's structure and ground state.", "In r²SCAN, a gap as narrow as this crystal's is often half the real one, or less."]}, "run_times": {"this_property": ["Our DFT code, r²SCAN single point with density of states (10 atoms, 7×7×7 k-mesh, 12×12×12 k-mesh for the density of states): 45 s on 16 vCPUs (Intel Xeon)."]}}